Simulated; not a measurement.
{"formula": "BaAu2SiSeS3", "space_group": "P1", "property": "infrared spectrum", "method": {"name": "r²SCAN+rVV10, from the harmonic vibrations at Γ and the Born charges, with the response to a field in r²SCAN", "program": "dft", "known_error": "In our tests of r²SCAN on 200 measured infrared and Raman lines of 41 crystals, half of the frequencies were within 1.6% and nine in ten within 7%, soft ones worst, but no intensity was compared with a measurement."}, "notes": ["By symmetry, the optical modes are 21A, seen in both Raman and infrared spectra.", "Only a few kinds of bond are examined in naming a mode's motion, so it may also stretch others.", "The lines are at their harmonic, transverse frequencies. Stability away from Γ wasn't calculated. Intensities are areas, averaged over directions and for a mole of the formula as it's written. A relative one has the largest as 100. Only the main shares of the kinetic energy are given.", "The values leave out spin–orbit coupling."], "caution": "The crystal's structure or ground state is in some doubt; see the notes after the results.", "structure": {"cell": {"a": 6.352, "b": 6.367, "c": 6.447, "alpha": 77.94, "beta": 60.27, "gamma": 61.08}, "sites": [["Ba", "1a", 0, 0, 0], ["Au", "1a", 0.4895, 0.3261, 0.6818], ["Au", "1a", 0.5009, 0.692, 0.3294], ["Si", "1a", 0.9874, 0.5014, 0.5129], ["Se", "1a", 0.3658, 0.4876, 0.1703], ["S", "1a", 0.0194, 0.5103, 0.827], ["S", "1a", 0.6451, 0.8274, 0.5206], ["S", "1a", 0.9611, 0.1812, 0.5011]], "relaxed_in": "r²SCAN+rVV10", "starting_structure": "a calculated one from the Open Quantum Materials Database"}, "values": {"infrared_active_lines": 21, "strongest_line_cm-1": 486, "its_intensity_km_per_mol": 563, "total_intensity_km_per_mol": 1935, "highest_polar_longitudinal_frequency_cm-1": 519, "lines": [{"frequency_cm-1": 34, "symmetry": "A", "relative_intensity": 4, "raman_active": true, "kinetic_energy": "Ba 54%, Au 28%"}, {"frequency_cm-1": 38, "symmetry": "A", "relative_intensity": 4, "raman_active": true, "kinetic_energy": "Ba 57%, Au 27%"}, {"frequency_cm-1": 52, "symmetry": "A", "relative_intensity": 0, "raman_active": true, "kinetic_energy": "Au 79%, Ba 19%"}, {"frequency_cm-1": 66, "symmetry": "A", "relative_intensity": 3, "raman_active": true, "kinetic_energy": "Ba 48%, Au 41%"}, {"frequency_cm-1": 73, "symmetry": "A", "relative_intensity": 2, "raman_active": true, "kinetic_energy": "Au 85%"}, {"frequency_cm-1": 88, "symmetry": "A", "relative_intensity": 0, "raman_active": true, "kinetic_energy": "Au 100%"}, {"frequency_cm-1": 100, "symmetry": "A", "relative_intensity": 11, "raman_active": true, "kinetic_energy": "Se 31%, S 25%, Si 17%"}, {"frequency_cm-1": 124, "symmetry": "A", "relative_intensity": 13, "raman_active": true, "kinetic_energy": "Se 58%, Ba 32%"}, {"frequency_cm-1": 133, "symmetry": "A", "relative_intensity": 12, "raman_active": true, "kinetic_energy": "S 58%"}, {"frequency_cm-1": 157, "symmetry": "A", "relative_intensity": 6, "raman_active": true, "kinetic_energy": "S 79%"}, {"frequency_cm-1": 181, "symmetry": "A", "relative_intensity": 1, "raman_active": true, "kinetic_energy": "S 84%"}, {"frequency_cm-1": 191, "symmetry": "A", "relative_intensity": 3, "raman_active": true, "kinetic_energy": "S 46%, Si 20%, Se 17%"}, {"frequency_cm-1": 213, "symmetry": "A", "relative_intensity": 2, "raman_active": true, "kinetic_energy": "Se 65%, S 22%"}, {"frequency_cm-1": 225, "symmetry": "A", "relative_intensity": 13, "raman_active": true, "kinetic_energy": "S 70%"}, {"frequency_cm-1": 302, "symmetry": "A", "relative_intensity": 0, "raman_active": true, "kinetic_energy": "S 90%"}, {"frequency_cm-1": 316, "symmetry": "A", "relative_intensity": 9, "raman_active": true, "kinetic_energy": "S 81%"}, {"frequency_cm-1": 322, "symmetry": "A", "relative_intensity": 15, "raman_active": true, "kinetic_energy": "S 81%"}, {"frequency_cm-1": 341, "symmetry": "A", "relative_intensity": 9, "raman_active": true, "kinetic_energy": "S 81%"}, {"frequency_cm-1": 440, "symmetry": "A", "relative_intensity": 78, "raman_active": true, "kinetic_energy": "Si 60%, S 35%", "motion": "stretches Si–S"}, {"frequency_cm-1": 486, "symmetry": "A", "relative_intensity": 100, "raman_active": true, "kinetic_energy": "Si 62%, S 38%", "motion": "stretches Si–S"}, {"frequency_cm-1": 504, "symmetry": "A", "relative_intensity": 58, "raman_active": true, "kinetic_energy": "Si 64%, S 36%", "motion": "stretches Si–S"}]}, "ground_state": {"method": "r²SCAN+rVV10", "program": "dft", "energy_above_hull_meV_per_atom": 68, "magnetic_order": "none"}, "notes_on_the_results": {"notes": ["The Born charges, as means over directions and each element's atoms, are 2.92 for Ba, 0.45 for Au, 2.70 for Si, −1.45 for Se and −1.68 for S. A line's dipole needn't follow from the mean Born charges, since their principal values run from 2.27 to 3.45 for Ba, from −0.05 to 0.85 for Au, from 1.74 to 3.49 for Si, from −1.91 to −1.07 for Se and from −2.34 to −1.17 for S.", "The remaining notes are on the crystal's structure and ground state.", "At its size, the gap in r²SCAN+rVV10 is typically 20 to 40% too narrow, by our tests, and can be under half the real one."]}, "run_times": {"this_property": ["r²SCAN+rVV10 finite-difference Γ-point phonons with their ground state (8 atoms, 120 k-points): 3.4 min on 16 vCPUs (Intel Xeon).", "r²SCAN DFPT permittivity and Born charges with their ground state (8 atoms, 120 k-points, further k-points of its own for the field's response): 79 s on 16 vCPUs (Intel Xeon).", "Together these used 75 vCPU-minutes."]}}